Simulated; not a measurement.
{"formula": "Ca2PtIn3", "space_group": "P6_3/mmc", "property": "optical response and colour of a metal", "method": {"name": "r²SCAN", "program": "dft", "known_error": "In our tests on 21 metals, its reflectance near 633 nm missed the measured one by 4 percentage points in the median, but by 19 to 28 in copper, TiN and AuAl₂, and in an earlier test by 38 in VN."}, "notes": ["The spectrum is that of independent particles, without local fields or spin–orbit coupling. The free electrons' damping isn't calculated, but taken as 0.1 eV. The transitions between bands are smeared by 0.1 eV, and their lifetimes, which would smooth peaks and dips, are left out.", "A reflectance is a flat surface's at normal incidence, and the colour is that of its mirror reflection in daylight. They and ε are means over polarisations. The film is free-standing and has that mean ε, and the sunlight is AM1.5G. The sphere is far smaller than the wavelength, and a value for a range is a mean over photon energy.", "The lowest plasmon is taken as the first energy at which ε₁ rises through zero with an ε₂ under 2, or under 5 if that zero is sharp. The strongest peak of energy loss can lie far higher. Over 8 eV ε₁ often grazes zero, so the plasmon can be many eV wide, and another zero could have counted. Its energy hasn't been tested against measurement."], "values": {"unscreened_plasma_energy_of_free_electrons_eV": 3.85, "least_unscreened_plasma_energy_over_polarisations_eV": 3.67, "polarisation_of_plasmon_and_onset": "none, as they are those of the mean ε", "lowest_plasmon_eV": 11.81, "interband_onset_eV": null, "reflectance_percent": {"450 nm": 54, "550 nm": 56, "633 nm": 56, "650 nm": 57}, "permittivity_at_633_nm": {"ε1": -4.5, "ε2": 20}, "interband_ε2": {"0.5 eV": 18, "0.75 eV": 28, "1 eV": 32, "1.25 eV": 34, "1.5 eV": 33, "2 eV": 19, "3 eV": 12, "5 eV": 6.0}, "plasmonic_quality_−ε1/ε2_at_633_nm": 0.23, "colour_CIELAB": {"L*": 80, "a*": -2, "b*": 1, "C*": 2}, "sunlight_absorbed_by_an_opaque_piece_percent": 41, "daylight_through_a_10_nm_film_percent": 25, "width_of_hyperbolic_range_eV": 0.0, "absorption_of_a_small_sphere_in_water_um2_per_um3": {"400 to 700 nm": 17, "700 to 1350 nm": 4.6}, "mean_interband_ε2_from_800_to_2500_nm": 30}, "structure": {"cell": {"a": 5.964, "c": 9.144}, "sites": [["Ca", "4f", "1/3", "2/3", 0.0559], ["Pt", "2a", 0, 0, 0], ["In", "6h", 0.8344, 0.6688, 0.25]], "relaxed_in": "r²SCAN", "starting_structure": "a calculated one from the Alexandria database"}, "ground_state": {"method": "r²SCAN", "program": "dft", "energy_above_hull_meV_per_atom": 79, "magnetic_order": "none"}, "notes_on_the_results": {"notes": ["The free electrons' plasma energy is 3.85 eV (3.9 across c and 3.7 along c). The mean ε₁ first rises through zero at 0.64 eV, but with an ε₂ of 26 that is too damped to count as a plasmon. The lowest zero that is sharp, or has little loss, is the plasmon at 11.81 eV.", "Up to 8 eV, the mean ε₂ of the transitions between bands has a local peak of 34 at 1.3 eV. It is already over 1 at 0.3 eV, the lowest energy that is looked at, so no onset is given. A clear window, in which it stays under 1 just above the plasmon, is looked for only where the plasmon lies under 5 eV.", "At 633 nm, by axis, ε is −6.7 + 24i across c and −0.02 + 11i along c. Depending on the polarisation, it reflects 62% across c and 43% along c, a contrast of 19 points.", "The absorption of a small sphere of it in water has no strong, clear peak between 0.5 and 5 eV, but rises to 86 μm² per μm³ by 5 eV. The sphere's plasmon needs ε₁ near −3.5 and a small ε₂.", "From 1.96 eV to 2.59 eV, ε₁ is negative for one polarisation and positive for another, and that is the widest of several such stretches. But to count as hyperbolic it has to be larger in size than ε₂ in both, and no such range is 0.05 eV wide. Within that stretch it comes nearest at 2.28 eV, where ε is −8.7 + 17i across c and 9.6 + 15i along c."]}, "run_times": {"this_property": ["r²SCAN single point with independent-particle optics (12 atoms, 320 k-points, 189 bands, k·p interpolation between the k-points): 1.9 min on 4 vCPUs (AMD EPYC)."]}}